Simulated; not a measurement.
{"formula": "Y4IrSe3", "space_group": "Cmmm", "property": "magnetic ground state among collinear orders", "method": {"name": "r²SCAN", "program": "dft", "known_error": "On metals with no moment on V to Ni or in an f shell in our tests, it told rightly whether a magnet has a net moment or is an antiferromagnet in 4 of 7, gave moments to 7 of 18 that have no magnetic order, and made weak magnets' moments several times too large. Its competing phases and elements may have used any of our builds. Put on one zero, their energies agreed within 0.13 meV per atom in nine of ten, but about one magnetic run in fifty ended in another state."}, "notes": ["The moments are spins alone, and a site's is that within a sphere whose radius is about 0.4 of its atom's shortest bond.", "A label such as Y1 counts that element's sites, in the structure's order.", "The values leave out spin–orbit coupling."], "caution": "Some of these results are doubtful; see the notes after them.", "values": {"magnetic_order": "antiferromagnetic", "kind_of_order_is_decided_in_this_method": true, "net_moment_μB_per_formula_unit": 0.0, "site_moments_μB": {"Y1": [0.12, -0.12], "Y2": [0.1, -0.1], "Ir": [0.07, -0.07]}, "list_of_orders": [{"order": "the ground state's order", "energy_meV_per_magnetic_atom": -3.5}, {"order": "no moments", "energy_meV_per_magnetic_atom": 0}]}, "structure": {"cell": {"a": 8.407, "b": 11.674, "c": 4.014}, "sites": [["Y", "4g", 0.2716, 0, 0], ["Y", "4j", 0, 0.2655, 0.5], ["Ir", "2c", 0.5, 0, 0.5], ["Se", "2d", 0, 0, 0.5], ["Se", "4e", 0.25, 0.25, 0]], "relaxed_in": "r²SCAN", "starting_structure": "a calculated one from the Alexandria database"}, "ground_state": {"method": "r²SCAN", "program": "dft", "energy_above_hull_meV_per_atom": 27}, "notes_on_the_results": {"notes": ["By their coarse meshes of k-points, the list's energies can be several meV off.", "Spins are opposed in all of the Ir–Y2 pairs at 2.74 Å and in all of the Ir–Y1 pairs at 2.78 Å. The pairs that Se bridges at over 140° are Y–Se–Y at 5.82 Å (180°) and 5.85 Å (180°), all opposed; and Y–Se–Y at 6.08 Å (180°) and 6.20 Å (180°), all parallel. Only some starts reach its moments, and DFT often gives such a metal moments that the real one lacks, so this one's may not be real.", "This is the lowest state found from eight collinear starts. The list's distances and energies, per Y or Ir atom, are from rougher runs with fewer k-points, on the structure relaxed from parallel spins. With the two compared states relaxed and with the full k-points, this state lies 5.8 meV per Y or Ir atom below the state without moments.", "Spin–orbit coupling takes the ground state's density of states at the Fermi level from 0.38 to 0.54 per eV per atom. So large a change may come from a sharp peak, and is then unreliable."]}}